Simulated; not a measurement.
{"series": "Capture at the (0/-1) level of Bi_Ge in germanium, alone and with a neighbouring defect", "what_changes": "the neighbour", "about": "These values are gathered from the members' own records, and the series may have further members that aren't given here. A pair of members is compared in the methods that have both. The methods disagree on it if two put it in opposite orders, each by more than any stated margin, and it's otherwise too close to tell if one is within that margin. Signs are counted likewise. A percentage is null where the mean size is within the margin. Agreement between methods doesn't show that they're right.", "quantities": [{"quantity": "the level above the valence band, in eV", "methods_and_checks": ["DFT, in supercells of 120 to 224 sites, with the screened hybrid HSE06, r²SCAN with 1/ε∞ of exact exchange (DD-r²SCAN), the middle-range hybrid HISS and plain r²SCAN. Each has its own band edges and its own curves, along the line between the two charges' minima. A small v is a vacancy. HSE06's levels passed their lab check, missing 55 measured ones, mostly in Si, Ge and GaN, by 0.13 eV on average (10% of the gap), while HISS's and r²SCAN's failed it. HSE06's differences within a host missed by 0.14 eV, nearly their own mean size, its only three in oxides were about 0.4 eV too shallow, and no gate oxide or silicon nitride was checked."], "members": [{"member": "Bi_Ge–v_Ge", "note": "Its own record has further notes.", "HSE06": 0.18}, {"member": "Bi_Ge–C_Ge", "note": "It's outside the gap in r²SCAN.", "HSE06": 0.67, "DD-r²SCAN": 0.62, "HISS": 0.91, "r²SCAN": 0.45}, {"member": "Bi_Ge–O_i", "note": "0 is never the stable charge. Its own record has further notes.", "HSE06": 0.35, "r²SCAN": 0.18}, {"member": "Bi_Ge–S_Ge", "note": "0 is never the stable charge. Its own record has further notes. In Bi_Ge–S_Ge(0), S has left its site. In Bi_Ge–S_Ge(-1), S has left its site.", "HSE06": 0.66, "DD-r²SCAN": 0.65, "HISS": 0.93}]}, {"quantity": "the mean of the two charges' relaxation energies, in eV", "methods_and_checks": ["DFT, in supercells of 120 to 224 sites, with the screened hybrid HSE06, r²SCAN with 1/ε∞ of exact exchange (DD-r²SCAN), the middle-range hybrid HISS and plain r²SCAN. Each has its own band edges and its own curves, along the line between the two charges' minima. A small v is a vacancy. These missed their lab check: 20 in HSE06, mostly in GaN, were too large by 0.17 eV on average (53% of their mean), as an offset and not a factor, though changes within a host were good to 28%."], "members": [{"member": "Bi_Ge–v_Ge", "note": "Its own record has further notes."}, {"member": "Bi_Ge–C_Ge", "note": "DD-r²SCAN's and r²SCAN's rest on an extended curve."}, {"member": "Bi_Ge–O_i", "note": "0 is never the stable charge. Its own record has further notes."}, {"member": "Bi_Ge–S_Ge", "note": "0 is never the stable charge. Its own record has further notes. In Bi_Ge–S_Ge(0), S has left its site. In Bi_Ge–S_Ge(-1), S has left its site. HSE06's and DD-r²SCAN's rest on an extended curve. In HISS the relaxation energy of Bi_Ge–S_Ge(-1) is from a calculated point that the curves leave out, where the carrier has partly spread."}]}, {"quantity": "the classical barrier to capturing an electron, in eV, where the level is in the gap and the curves give one under 2.5", "methods_and_checks": ["DFT, in supercells of 120 to 224 sites, with the screened hybrid HSE06, r²SCAN with 1/ε∞ of exact exchange (DD-r²SCAN), the middle-range hybrid HISS and plain r²SCAN. Each has its own band edges and its own curves, along the line between the two charges' minima. A small v is a vacancy. These missed their lab check: half of 16 in HSE06 were 0.12 to 2.3 eV where the measured activation energy is under 0.09, so a high one doesn't show that the real capture is slow."], "members": [{"member": "Bi_Ge–v_Ge", "note": "Its own record has further notes. HSE06's and HISS's rest on an extended curve."}, {"member": "Bi_Ge–C_Ge", "note": "HSE06's, DD-r²SCAN's and HISS's rest on an extended curve.", "HSE06": 0.0, "DD-r²SCAN": 0.0, "HISS": 0.0}, {"member": "Bi_Ge–O_i", "note": "0 is never the stable charge. Its own record has further notes. HSE06's and r²SCAN's rest on an extended curve.", "HSE06": 0.0, "DD-r²SCAN": 0.0, "HISS": 0.0}, {"member": "Bi_Ge–S_Ge", "note": "0 is never the stable charge. Its own record has further notes. In Bi_Ge–S_Ge(0), S has left its site. In Bi_Ge–S_Ge(-1), S has left its site. HSE06's and DD-r²SCAN's rest on an extended curve.", "HSE06": 0.04, "HISS": 0.04}]}, {"quantity": "the classical barrier to capturing a hole, in eV, where the level is in the gap and the curves give one under 2.5", "methods_and_checks": ["DFT, in supercells of 120 to 224 sites, with the screened hybrid HSE06, r²SCAN with 1/ε∞ of exact exchange (DD-r²SCAN), the middle-range hybrid HISS and plain r²SCAN. Each has its own band edges and its own curves, along the line between the two charges' minima. A small v is a vacancy. These missed their lab check: half of 16 in HSE06 were 0.12 to 2.3 eV where the measured activation energy is under 0.09, so a high one doesn't show that the real capture is slow."], "members": [{"member": "Bi_Ge–v_Ge", "note": "Its own record has further notes. HSE06's is not found, as too few points count. HISS's rests on an extended curve."}, {"member": "Bi_Ge–C_Ge", "note": "HSE06's, DD-r²SCAN's and HISS's rest on an extended curve."}, {"member": "Bi_Ge–O_i", "note": "0 is never the stable charge. Its own record has further notes. HSE06's, DD-r²SCAN's and r²SCAN's rest on an extended curve.", "HSE06": 0.04, "DD-r²SCAN": 0.04, "r²SCAN": 0.0}, {"member": "Bi_Ge–S_Ge", "note": "0 is never the stable charge. Its own record has further notes. In Bi_Ge–S_Ge(0), S has left its site. In Bi_Ge–S_Ge(-1), S has left its site. HSE06's is 0.1 to 0.6, by where the extension begins. In HSE06 the range of the hole's barrier includes an extension from a point at which two orbitals seem to mix, which tends to be too high."}]}]}